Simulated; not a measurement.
{"series": "Decomposition of M(CH2CHCH2)2 in the gas", "what_changes": "the metal M", "about": "These values are gathered from the members' own records, and the series may have further members that aren't given here. A pair of members is compared in the methods that have both. The methods disagree on it if two put it in opposite orders, each by more than any stated margin, and it's otherwise too close to tell if one is within that margin. Signs are counted likewise. A percentage is null where the mean size is within the margin. Agreement between methods doesn't show that they're right.", "quantities": [{"quantity": "log10 of the forward rate per second of the first step of decomposition, or of a ceiling on it, at 300 °C", "methods_and_checks": ["Single points in Gaussian bases in the DFT code, on PBE0-D3(BJ) structures, for the single steps that a search with the learned potential OrbMol-v2 found likeliest. Saddles have transition-state theory's rates, and bonds that break without one a ceiling, from rejoining at every collision. The rates are for 10 Pa of the vapour in 100 Pa of N2, and are forward ones alone, so less is lost where the products rejoin. Surfaces, chains and routes of several steps aren't counted, and can be far faster. Against 5 measured rates of silanes' and aluminium alkyls' eliminations at high pressure, the rates were off by a mean factor of 18.1 in ωB97M-V, 19.8 in PBE0-D3(BJ) and 86.0 in r²SCAN-D4. As free-energy barriers, in ωB97M-V, 8 differences between them of over 0.2 eV (0.68 on average) were 29% off, and 100% had the right sign. So ωB97M-V missed our pass mark (tenfold, with differences under 50% off and 85% right in sign). No transition metal's rate was checked, nor the slowing at low pressure."], "members": [{"member": "Ni(CH2CHCH2)2", "note": "In ωB97M-V at 300 °C the fastest is Ni(CH2CHCH2)2 → Ni + CH2CHCH2CH2CHCH2, which has only a ceiling. It's for single molecules, with no oligomer counted. Its own record has doubts.", "ωB97M-V": -4.4, "PBE0-D3(BJ)": -6.0, "r²SCAN-D4": -11.8, "ωB97M(2)": -17.7, "CCSD(T)": -12.1}, {"member": "Pt(CH2CHCH2)2", "note": "In ωB97M-V at 300 °C the fastest is Pt(CH2CHCH2)2 → PtH(CH2CHCH2) + CH2CCH2, which has only a ceiling. It's for single molecules, with no oligomer counted. Its own record has doubts.", "ωB97M-V": -4.4, "PBE0-D3(BJ)": -5.5, "r²SCAN-D4": -4.4, "ωB97M(2)": -6.2, "CCSD(T)": -4.7}], "agreement": {"margin": 0.5, "all methods": {"on_each_member's_sign": {"agree": 2, "disagree": 0}, "on_each_pair's_order": {"agree": 0, "disagree": 0, "too_close_to_tell": 1}}, "PBE0-D3(BJ) against ωB97M-V": {"on_each_member's_sign": {"agree": 2, "disagree": 0}, "on_each_pair's_order": {"agree": 0, "disagree": 0, "too_close_to_tell": 1}, "mean_difference": -1.35, "mean_absolute_difference_as_percent_of_the_mean_size": 30.7, "mean_absolute_difference_in_changes_between_members_as_percent_of_their_mean_size": null}, "r²SCAN-D4 against ωB97M-V": {"on_each_member's_sign": {"agree": 2, "disagree": 0}, "on_each_pair's_order": {"agree": 0, "disagree": 0, "too_close_to_tell": 1}, "mean_difference": -3.7, "mean_absolute_difference_as_percent_of_the_mean_size": 84.1, "mean_absolute_difference_in_changes_between_members_as_percent_of_their_mean_size": null}, "ωB97M(2) against ωB97M-V": {"on_each_member's_sign": {"agree": 2, "disagree": 0}, "on_each_pair's_order": {"agree": 0, "disagree": 0, "too_close_to_tell": 1}, "mean_difference": -7.55, "mean_absolute_difference_as_percent_of_the_mean_size": 171.6, "mean_absolute_difference_in_changes_between_members_as_percent_of_their_mean_size": null}, "CCSD(T) against ωB97M-V": {"on_each_member's_sign": {"agree": 2, "disagree": 0}, "on_each_pair's_order": {"agree": 0, "disagree": 0, "too_close_to_tell": 1}, "mean_difference": -4.0, "mean_absolute_difference_as_percent_of_the_mean_size": 90.9, "mean_absolute_difference_in_changes_between_members_as_percent_of_their_mean_size": null}}}]}